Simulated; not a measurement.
{"layers_of": "C2H5", "formula": "C2H5", "series": "Only the coverage changes.", "face": "Al₃Sc(111)", "about": "Part of a network of reactions for the thermal atomic layer deposition of Al3Sc on itself. The slab was cut from the crystal at rev-vdW-DF2's lattice (a = 4.094 Å), and is 7.3 Å thick, with its lowest 50% of atoms held and Al and Sc outermost. In rev-vdW-DF2 it had the lowest surface energy of 9 endings of 5 low-index faces that aren't polar, each in its smallest cell, at chemical potentials midway between those of the film's equilibria with its two neighbouring solids. In rev-vdW-DF2's tests of this slab with Cl, CO and an adatom, a finer k-mesh than the energies' moved an energy of adsorption by up to 0.03 eV (2.3%), a wider cell (where the site was the same) by 0.04 eV (2.8%), and more held layers by 0.11 eV (7.6%), where the percentages are of those energies' mean size.", "method": "Plane-wave PAW DFT in our DFT code. rev-vdW-DF2 made the structures and vibrations, from starts that learned potentials proposed, and r²SCAN+rVV10, optB88-vdW and RPBE are single points on those structures. optB88-vdW is close kin to rev-vdW-DF2, so their agreement shows little. RPBE has no dispersion, so it binds large fragments too weakly, to the slab and to each other. A star marks what is adsorbed. Energies are electronic, with no zero-point energy unless they say so. PET-MAD ran with D3 dispersion. The slab is Al48Sc16, with its lowest 32 atoms held, in a cell of 1.16 nm² by 25 Å, with a dipole correction. Its k-mesh is 2×2 shifted for structures and 3×3 shifted for energies, which are extrapolated from a Gaussian smearing of 0.2 eV. Each energy had a search for lower electronic states. rev-vdW-DF2's also tested for a magnet, and the other methods have spin only where it found one. Each layer is the lowest that was found with every copy whole and touching the slab, and with no atom of the slab over about 1.8 Å from its site. It has to repeat with the cell, so an order that doesn't fit is missed. Copies may not come within bonding distance, of about 1.25 single bonds, except by metal, Si or B atoms, or as bare P. Nothing here tests a layer against breaking up, or against a compound of the film.", "known_errors": ["Against 9 binding energies of H, O and small molecules on Ru, Rh and Ir, derived from measurements, the mean absolute error was 0.33 eV (29% of the mean size) in rev-vdW-DF2, 0.49 (43%) in r²SCAN+rVV10, 0.33 (29%) in optB88-vdW and 0.29 (25%) in RPBE. In rev-vdW-DF2, all of them were too strong. RPBE's error is mostly that of NH₃ and two alkanes, which it binds too weakly or not at all. In rev-vdW-DF2, 7 differences between them of over 0.2 eV (0.61 on average) were 25% off, and 100% had the right sign. So rev-vdW-DF2 missed our pass mark (0.2 eV and 25%, with differences under 50% off and 85% right in sign). Trends between faces are barely tested. No measured case had a halogen, a precursor or a large ligand, or was on Mo or a compound.", "Against the 7 densest layers seen in vacuum on Ru and Rh, the mean absolute error was 0.10 of a layer (17% of the mean size) in rev-vdW-DF2, 0.14 (23%) in r²SCAN+rVV10, 0.10 (17%) in optB88-vdW and 0.08 (14%) in RPBE. Ours end where one more molecule binds by under 30 kT, partly at assumed temperatures, and Cl's and Br's were 56% and 31% too dense in rev-vdW-DF2, though slow sticking may limit the measured ones. Against 2 measured falls of binding with coverage on Ru, the mean absolute error was 0.18 eV (41% of the mean size) in rev-vdW-DF2, 0.15 (34%) in r²SCAN+rVV10, 0.18 (40%) in optB88-vdW and 0.07 (16%) in RPBE. So rev-vdW-DF2 met our pass mark (20% in the layers, and 0.2 eV and 50% in the falls). No measured case was of a large ligand, or on Mo or a compound.", "For 42 random fragments and faces, a search twice as long from another seed differed by 0.010 eV a copy on average over 216 counts (4% of their mean change with coverage), and 0.24 at worst, where no atom of the slab had moved by over 0.8 Å. Where one had, it was 0.037 eV a copy on average over 69 counts (11% of their mean change with coverage), and 0.23 at worst.", "In 54 random cases with no spin in the narrower cells, VASP's r²SCAN+rVV10 gave the changes in a copy's mean energy with coverage within 0.011 eV of this program's on average (2.4% of their mean size), and 0.05 eV at worst."], "search": "At each count the learned potential PET-MAD began 48 to 96 relaxations, of ordered and random arrangements and of changes to the lowest. Another learned potential also ranked the lowest, with short anneals. DFT relaxed up to 5 of each count, and a lower one may exist.", "reaction": "2 CH4(g) → C2H5* + 1.5 H2(g)", "how_to_read": "A further copy's energy is the mean for those added since the row before. Structures have z from the clean slab's highest atom, and leave out H. Distances between copies leave out H.", "clean_face_in_rev-vdW-DF2": {"sides_Å": [[11.58, 0.0], [-5.79, 10.03]], "repeats_of_its_smallest_cell": 4, "work_function_eV": 4.43, "highest_atoms_Å": "Sc 0.00 0.00 -0.20; Sc -2.90 5.02 -0.20; Sc 5.79 0.00 -0.20; Sc 2.89 5.02 -0.20; Al -2.90 10.00 -0.02; Al -0.01 4.99 -0.02; Al 2.89 10.00 -0.02; Al 5.78 4.99 -0.02; Al 1.43 2.52 0.00; Al -1.46 7.53 0.00; Al 7.22 2.52 0.00; Al 4.33 7.53 0.00; Al -1.43 2.53 -0.02; Al -4.32 7.54 -0.02; Al 4.36 2.53 -0.02; Al 1.47 7.54 -0.02"}, "layers": [{"copies": 1, "per_nm²": 0.9, "each_further_copy_eV": {"rev-vdW-DF2": 0.94, "r²SCAN+rVV10": 1.01, "optB88-vdW": 0.93, "RPBE": 1.7, "range": "0.77 eV, 67% of their mean size (0.08 eV without RPBE)", "signs": "agree"}, "in_rev-vdW-DF2": {"copies_by_their_bonds": {"C to 1 Al and 1 Sc; C to 1 Sc": 1}, "bonds_to_the_slab_Å": {"C–Al": "2.14", "C–Sc": "2.46 to 2.62"}, "mean_bader_charge_e": -0.75, "work_function_eV": 3.99, "largest_move_of_a_slab_atom_Å": 0.21, "structure_Å": "C 5.00 8.34 1.91; C 5.61 9.63 2.43"}}, {"copies": 2, "per_nm²": 1.7, "each_further_copy_eV": {"rev-vdW-DF2": 0.95, "r²SCAN+rVV10": 1.02, "optB88-vdW": 0.93, "RPBE": 1.71, "range": "0.78 eV, 68% of their mean size (0.09 eV without RPBE)", "signs": "agree"}, "mean_of_all_copies_eV": {"rev-vdW-DF2": 0.94, "r²SCAN+rVV10": 1.01, "optB88-vdW": 0.93, "RPBE": 1.7}, "in_rev-vdW-DF2": {"copies_by_their_bonds": {"C to 1 Al and 1 Sc; C to 1 Sc": 2}, "bonds_to_the_slab_Å": {"C–Al": "2.14", "C–Sc": "2.47 to 2.63"}, "to_the_nearest_other_copy_Å": "5.36", "mean_bader_charge_e": -0.76, "work_function_eV": 3.63, "largest_move_of_a_slab_atom_Å": 0.24, "structure_Å": "C 6.59 8.33 1.92; C 5.98 9.62 2.44; C 0.80 8.33 1.92; C 0.19 9.62 2.44"}}, {"copies": 4, "per_nm²": 3.4, "each_further_copy_eV": {"rev-vdW-DF2": 0.98, "r²SCAN+rVV10": 1.09, "optB88-vdW": 0.94, "RPBE": 1.76, "range": "0.82 eV, 69% of their mean size (0.15 eV without RPBE)", "signs": "agree"}, "mean_of_all_copies_eV": {"rev-vdW-DF2": 0.96, "r²SCAN+rVV10": 1.05, "optB88-vdW": 0.94, "RPBE": 1.73}, "in_rev-vdW-DF2": {"copies_by_their_bonds": {"C to 1 Al and 1 Sc; C to 1 Sc": 3, "C to 1 Al and 1 Sc; H to 1 Sc": 1}, "bonds_to_the_slab_Å": {"C–Al": "2.12 to 2.14", "C–Sc": "2.49 to 2.67", "H–Sc": "2.20"}, "to_the_nearest_other_copy_Å": "4.21 to 4.38", "mean_bader_charge_e": -0.77, "work_function_eV": 3.23, "largest_move_of_a_slab_atom_Å": 0.26, "structure_Å": "C 0.84 8.27 1.90; C 0.23 9.57 2.43; C 3.75 3.27 1.90; C 3.10 4.55 2.43; C 6.65 8.29 1.93; C 6.02 9.58 2.45; C -2.14 3.34 1.87; C -1.02 3.55 2.90"}}, {"copies": 6, "per_nm²": 5.2, "each_further_copy_eV": {"rev-vdW-DF2": 1.39, "r²SCAN+rVV10": 1.54, "optB88-vdW": 1.3, "RPBE": 2.32, "range": "1.02 eV, 62% of their mean size (0.24 eV without RPBE)", "signs": "agree"}, "mean_of_all_copies_eV": {"rev-vdW-DF2": 1.11, "r²SCAN+rVV10": 1.21, "optB88-vdW": 1.06, "RPBE": 1.93}, "in_rev-vdW-DF2": {"copies_by_their_bonds": {"C to 1 Al and 1 Sc; H to 1 Sc": 3, "C to 1 Al and 1 Sc; C to 1 Sc; H to 1 Sc": 2, "C to 1 Al and 1 Sc": 1}, "bonds_to_the_slab_Å": {"C–Al": "2.10 to 2.21", "C–Sc": "2.52 to 2.79", "H–Sc": "2.17 to 2.29"}, "to_the_nearest_other_copy_Å": "3.57 to 3.62", "mean_bader_charge_e": -0.75, "work_function_eV": 3.27, "largest_move_of_a_slab_atom_Å": 0.35, "structure_Å": "C 5.19 8.42 1.84; C 5.32 9.80 2.50; C 1.75 10.38 1.83; C 1.70 9.27 2.89; C -1.82 10.08 1.95; C -2.70 9.44 3.04; C -1.02 4.95 1.89; C -0.86 6.10 2.89; C 2.15 3.30 1.90; C 2.68 4.62 2.43; C 6.78 5.16 1.96; C 6.70 3.95 2.89"}}, {"copies": 7, "per_nm²": 6.0, "each_further_copy_eV": {"rev-vdW-DF2": 1.8, "r²SCAN+rVV10": 1.93, "optB88-vdW": 1.71, "RPBE": 2.95, "range": "1.24 eV, 59% of their mean size (0.22 eV without RPBE)", "signs": "agree"}, "mean_of_all_copies_eV": {"rev-vdW-DF2": 1.21, "r²SCAN+rVV10": 1.32, "optB88-vdW": 1.15, "RPBE": 2.07}, "in_rev-vdW-DF2": {"copies_by_their_bonds": {"C to 1 Al and 1 Sc; H to 1 Sc": 3, "C to 1 Al": 2, "C to 1 Al and 1 Sc; C to 1 Sc; H to 1 Sc": 2}, "bonds_to_the_slab_Å": {"C–Al": "2.09 to 2.20", "C–Sc": "2.44 to 2.75", "H–Sc": "2.15 to 2.27"}, "to_the_nearest_other_copy_Å": "3.26 to 3.67", "mean_bader_charge_e": -0.74, "work_function_eV": 3.36, "largest_move_of_a_slab_atom_Å": 0.4, "structure_Å": "C 4.00 -0.16 1.86; C 4.14 0.89 2.97; C 9.90 3.07 2.38; C 10.28 2.19 3.59; C 6.60 5.04 1.98; C 6.31 3.84 2.89; C -1.76 6.59 1.82; C -0.57 6.61 2.79; C -5.19 8.37 1.71; C -5.40 9.69 2.43; C 1.99 3.48 1.86; C 2.71 4.73 2.34; C 7.71 0.16 1.92; C 8.10 -0.93 2.93"}}, {"copies": 8, "per_nm²": 6.9, "each_further_copy_eV": {"rev-vdW-DF2": 1.96, "r²SCAN+rVV10": 2.09, "optB88-vdW": 1.88, "RPBE": 3.06, "range": "1.18 eV, 53% of their mean size (0.21 eV without RPBE)", "signs": "agree"}, "mean_of_all_copies_eV": {"rev-vdW-DF2": 1.3, "r²SCAN+rVV10": 1.41, "optB88-vdW": 1.24, "RPBE": 2.2}, "in_rev-vdW-DF2": {"copies_by_their_bonds": {"C to 1 Al and 1 Sc; H to 1 Sc": 6, "C to 1 Al and 1 Sc; C to 1 Sc; H to 1 Sc": 1, "C to 1 Al": 1}, "bonds_to_the_slab_Å": {"C–Al": "2.09 to 2.20", "C–Sc": "2.53 to 2.80", "H–Sc": "2.15 to 2.29"}, "to_the_nearest_other_copy_Å": "3.28 to 3.45", "mean_bader_charge_e": -0.74, "work_function_eV": 3.41, "largest_move_of_a_slab_atom_Å": 0.45, "structure_Å": "C -5.12 8.38 1.71; C -5.45 9.67 2.45; C 1.75 10.45 1.84; C 1.86 9.57 3.09; C -1.74 6.53 1.79; C -0.58 6.68 2.79; C 4.01 -0.23 1.88; C 4.11 0.66 3.13; C -1.68 3.08 2.42; C -1.55 2.17 3.65; C 2.52 3.28 1.76; C 1.75 3.56 3.06; C 6.69 5.00 1.87; C 6.33 3.82 2.79; C 3.27 6.67 1.87; C 3.89 6.36 3.24"}}, {"copies": 9, "per_nm²": 7.7, "each_further_copy_eV": {"rev-vdW-DF2": 2.53, "r²SCAN+rVV10": 2.56, "optB88-vdW": 2.54, "RPBE": 3.92, "range": "1.39 eV, 48% of their mean size (0.03 eV without RPBE)", "signs": "agree"}, "mean_of_all_copies_eV": {"rev-vdW-DF2": 1.44, "r²SCAN+rVV10": 1.54, "optB88-vdW": 1.39, "RPBE": 2.39}, "in_rev-vdW-DF2": {"copies_by_their_bonds": {"C to 1 Al and 1 Sc; H to 1 Sc": 7, "C to 1 Al and 1 Sc": 2}, "bonds_to_the_slab_Å": {"C–Al": "2.09 to 2.21", "C–Sc": "2.55 to 2.73", "H–Sc": "2.15 to 2.27"}, "to_the_nearest_other_copy_Å": "3.09 to 3.40", "mean_bader_charge_e": -0.74, "work_function_eV": 3.28, "largest_move_of_a_slab_atom_Å": 0.45, "structure_Å": "C 1.92 6.55 1.82; C 1.41 7.10 3.16; C 3.38 3.35 1.82; C 4.05 4.09 2.98; C 8.14 3.19 1.65; C 7.41 3.39 2.98; C -0.95 5.42 1.70; C -0.69 4.69 3.03; C 4.24 -0.29 1.89; C 4.58 0.57 3.11; C 4.99 8.44 1.82; C 4.84 7.78 3.20; C -4.17 6.51 1.70; C -3.61 7.08 3.01; C 0.45 1.63 1.82; C 1.09 1.06 3.09; C 7.69 0.13 1.84; C 8.42 0.37 3.18"}}, {"copies": 10, "per_nm²": 8.6, "each_further_copy_eV": {"rev-vdW-DF2": 3.16, "r²SCAN+rVV10": 3.22, "optB88-vdW": 3.18, "RPBE": 4.71, "range": "1.55 eV, 43% of their mean size (0.06 eV without RPBE)", "signs": "agree"}, "mean_of_all_copies_eV": {"rev-vdW-DF2": 1.61, "r²SCAN+rVV10": 1.71, "optB88-vdW": 1.57, "RPBE": 2.62}, "in_rev-vdW-DF2": {"copies_by_their_bonds": {"C to 1 Al and 1 Sc; H to 1 Sc": 8, "C to 1 Al and 1 Sc": 2}, "bonds_to_the_slab_Å": {"C–Al": "2.10 to 2.24", "C–Sc": "2.48 to 2.82", "H–Sc": "2.06 to 2.27"}, "to_the_nearest_other_copy_Å": "3.03 to 3.22", "mean_bader_charge_e": -0.74, "work_function_eV": 3.24, "largest_move_of_a_slab_atom_Å": 0.49, "structure_Å": "C 0.91 5.35 1.79; C 0.93 4.62 3.15; C 6.99 8.50 1.73; C 6.68 7.82 3.08; C 8.38 3.20 1.75; C 7.77 3.44 3.14; C 0.74 8.65 1.74; C 1.09 8.27 3.19; C 3.87 0.31 1.75; C 3.90 -0.36 3.14; C 4.38 6.34 1.64; C 3.89 6.42 3.10; C 0.49 1.82 1.78; C 0.96 1.45 3.20; C 9.49 -0.32 1.83; C 9.25 0.41 3.16; C 3.58 3.35 1.73; C 4.49 3.25 2.97; C -2.33 6.48 1.73; C -1.85 6.00 3.11"}}, {"copies": 12, "per_nm²": 10.3, "each_further_copy_eV": {"rev-vdW-DF2": 3.36, "r²SCAN+rVV10": 3.3, "optB88-vdW": 3.39, "RPBE": 5.02, "range": "1.72 eV, 46% of their mean size (0.09 eV without RPBE)", "signs": "agree"}, "mean_of_all_copies_eV": {"rev-vdW-DF2": 1.9, "r²SCAN+rVV10": 1.97, "optB88-vdW": 1.87, "RPBE": 3.02}, "in_rev-vdW-DF2": {"copies_by_their_bonds": {"C to 1 Al and 1 Sc; H to 1 Sc": 8, "C to 1 Al and 1 Sc": 4}, "bonds_to_the_slab_Å": {"C–Al": "2.12 to 2.17", "C–Sc": "2.59 to 2.77", "H–Sc": "2.06 to 2.21"}, "to_the_nearest_other_copy_Å": "3.10 to 3.12", "mean_bader_charge_e": -0.71, "work_function_eV": 3.16, "largest_move_of_a_slab_atom_Å": 0.33, "structure_Å": "C -1.16 4.94 1.75; C -0.64 5.25 3.17; C 10.40 -1.73 1.75; C 10.97 -1.42 3.15; C 4.53 1.57 1.70; C 5.12 1.91 3.07; C 1.74 0.14 1.72; C 2.26 -0.19 3.13; C 4.63 4.94 1.75; C 5.15 5.25 3.17; C 1.66 3.48 1.73; C 2.24 3.13 3.11; C 7.45 6.76 1.74; C 8.06 6.49 3.13; C 4.61 -1.73 1.75; C 5.18 -1.42 3.15; C 1.66 6.76 1.74; C 2.27 6.49 3.13; C 7.45 3.48 1.73; C 8.03 3.13 3.11; C 7.53 0.14 1.72; C 8.06 -0.19 3.13; C -1.26 1.57 1.70; C -0.67 1.91 3.07"}}, {"copies": 14, "per_nm²": 12.1, "each_further_copy_eV": {"rev-vdW-DF2": 8.65, "r²SCAN+rVV10": 9.15, "optB88-vdW": 8.8, "RPBE": 10.32, "range": "1.67 eV, 18% of their mean size (0.50 eV without RPBE)", "signs": "agree"}, "mean_of_all_copies_eV": {"rev-vdW-DF2": 2.87, "r²SCAN+rVV10": 3.0, "optB88-vdW": 2.86, "RPBE": 4.06}, "in_rev-vdW-DF2": {"copies_by_their_bonds": {"C to 1 Al": 8, "C to 1 Al and 1 Sc; C to 1 Sc; H to 1 Sc (×2)": 2, "C to 1 Al and 1 Sc; H to 1 Sc (×2)": 2, "C to 1 Al and 1 Sc; H to 1 Sc": 2}, "bonds_to_the_slab_Å": {"C–Al": "2.03 to 2.29", "C–Sc": "2.20 to 2.57", "H–Sc": "2.00 to 2.14"}, "to_the_nearest_other_copy_Å": "2.67 to 2.78", "mean_bader_charge_e": -0.67, "work_function_eV": 3.65, "largest_move_of_a_slab_atom_Å": 0.36, "structure_Å": "C 6.57 8.71 1.46; C 5.82 9.94 1.74; C 1.15 2.91 2.37; C 1.85 3.12 3.72; C -0.75 8.90 1.53; C -1.09 8.51 2.96; C 5.53 1.79 1.77; C 5.14 1.72 3.27; C -3.16 6.81 1.77; C -3.55 6.73 3.27; C 3.68 3.69 1.46; C 2.92 4.92 1.74; C 10.10 2.37 2.26; C 10.28 1.82 3.68; C 4.04 7.92 2.37; C 4.74 8.14 3.72; C 8.19 0.38 1.95; C 7.71 0.08 3.38; C -0.49 5.40 1.95; C -0.97 5.10 3.38; C 5.59 5.55 2.22; C 5.11 5.15 3.64; C 7.94 3.89 1.53; C 7.59 3.49 2.96; C 1.41 7.38 2.26; C 1.59 6.83 3.68; C -3.09 10.57 2.23; C -3.57 10.16 3.64"}}], "denser_layers": "The search stopped once further copies bound over 3.5 eV more weakly than a lone one on PET-MAD. Beyond 12 in the cell further copies bind over 3.5 eV more weakly than a lone one in rev-vdW-DF2, so those rows are forced packings. A real layer may saturate well before that.", "lower_structures": ["In rev-vdW-DF2, with 14 in the cell, a start in which one of the slab's atoms left its site ended 20.56 eV a cell lower, so that layer is at best metastable."], "whether_the_methods_agree_on_further_copies": {"margin_eV": 0.05, "on_each_member's_sign": {"agree": 10, "disagree": 0}, "on_each_pair's_order": {"agree": 42, "disagree": 0, "too_close_to_tell": 3}}, "run_times": ["a search for a fragment's layers with the learned potential PET-MAD (162 atoms): 6,647 s on 16 vCPUs (AMD EPYC).", "anneals by molecular dynamics, and relaxations with a learned potential, and not DFT, 10 runs (71 to 162 atoms): 47 to 125 s each on one shared H100.", "relaxations with a learned potential, and not DFT, 10 runs (71 to 162 atoms): 1 to 7 s each on one shared H100.", "rev-vdW-DF2 relaxation of a slab in our DFT code, 40 runs (64 to 162 atoms): 17 to 769 s each on 16 vCPUs (AMD EPYC).", "rev-vdW-DF2 single point on a slab in our DFT code, with a search for lower electronic states, 12 runs (64 to 162 atoms): 14 to 328 s each on 16 vCPUs (AMD EPYC).", "r²SCAN+rVV10 single point on a slab in our DFT code, with a search for lower electronic states, 11 runs (64 to 162 atoms): 59 to 175 s each on 16 vCPUs (AMD EPYC).", "optB88-vdW single point on a slab in our DFT code, with a search for lower electronic states, 11 runs (64 to 162 atoms): 23 to 54 s each on 16 vCPUs (AMD EPYC).", "RPBE single point on a slab in our DFT code, with a search for lower electronic states, 11 runs (64 to 162 atoms): 12 to 38 s each on 16 vCPUs (AMD EPYC)."]}